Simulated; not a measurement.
{"compound": "Mo(hfac)3", "formula": "C15H3F18MoO6", "g_per_mol": 717.1, "ligands_with_charges_guessed_from_their_bond_lengths": {"hfac": "FC(F)(F)C(=O)C=C([O-])C(F)(F)F, bound by 2 O"}, "crystal": "The start is a measured structure (at 180 K, Champouret et al., 2010, doi:10.1107/S1600536810005489; COD 2225244). As it's used here, it's in P-3 and is made of molecules, with 6 C15H3F18MoO6 in a primitive cell.", "method": "Plane-wave PAW DFT in VASP 6.6.1, at 520 eV, without spin–orbit coupling. rev-vdW-DF2 relaxed the crystal, with its cell and in its starting symmetry unless a mode at Γ proved clearly unstable, and the free molecule. r²SCAN-D4, r²SCAN+rVV10 and, in all but the dearest crystals, PBE0-D4 are single points on those structures. The compound is taken to stay this crystal and to evaporate whole: melting, other crystal forms, the loss of a ligand and decomposition weren't calculated, so a value doesn't show that it can be sublimed. Each molecule is in a cube that keeps it over 9 Å from its images, with a dipole correction. The crystal's k-mesh is 2×1×1 for its energies, in a primitive cell of 11.5×18.3×18.3 Å, and repeats over at least 10.5 Å for its relaxation. PBE0's exact exchange is cut off at 7 Å in both phases. No larger or smaller molecule was tried in the vapour. Its vibrations weren't calculated, so it has no vapour pressure, and the crystal's stability is untested.", "known_errors": ["In a check against measurements, rev-vdW-DF2 met our marks for enthalpies and temperatures, but missed our mark for changes between like compounds. They're mostly halides, carbonyls, cyclopentadienyls and β-diketonates, with no amide or alkoxide. Some vibrations, single points and gases' shapes were redone after its first scores.", "On 69 measured crystals the enthalpy's mean error was 13% in rev-vdW-DF2, 13% in r²SCAN-D4, 19% in r²SCAN+rVV10 and 11% in PBE0-D4, with biases of +8%, +3%, +17% and +3%. Part of that is the measurements', as two of one compound differ by 13% on average, in the 39 that have several. In rev-vdW-DF2 the change between 92 like pairs was off by 14 kJ/mol (81% of its mean size), with the right sign in 40 of the 53 changes of 10 kJ/mol or more.", "On 29, the kelvins at which a measured pressure is reached were off by 8%, 12%, 8% and 12%, in that order of methods, and the pressures by a mean 1.0, 1.6, 1.0 and 1.7 powers of ten. For the 16 metal-organics, hypothetical packings included, log10 of the calculated pressure over the measured one averaged +1.2, +1.9, +0.1 and +2.4, and 9 M(acac)3's entropies of sublimation were 12 to 20% too high, which r²SCAN+rVV10's high enthalpies offset.", "Hypothetical packings were off by 24% in 25 enthalpies and 15% in 6 temperatures, in rev-vdW-DF2. The worst temperature, ZrBr4's, was off by -44%.", "A second DFT program, our DFT code, repeated 44 early crystals' static energies on the same structures. It differed by a mean 1.5% in r²SCAN+rVV10, but was always lower in rev-vdW-DF2: by 4 to 7% for compounds with carbon, and by up to 18% for halides.", "In small crystals, 680 eV (six tested) or finer grids (five) moved the static energies by 0.6% at most. Another 3 Å on the least vacuum and the mesh's least repeat (eleven) moved them by up to 0.3%, or 2% in SbI3. A larger cell for the vibrations moved six crystals' entropies by up to 1.6%, and their lowest optical modes by up to 7%, but in 39 whose first cell had forces of over 0.04 eV/Å it moved the entropy by up to 6%, and in 17 of those a low mode by 10 to 58%. ", "For a random 30 early molecules of over 35 atoms, a longer search of the gas's shapes, from another seed, gained at most 0.6 kJ/mol (0.3% of the static energy). "], "spin": {"net_unpaired_electrons": "3", "about": "The lowest that was found in r²SCAN, for the molecule in its starting shape. It's held in both phases, with the crystal's molecules parallel.", "others_in_kJ_per_mol_above_it": {"1": 46, "5": 291}}, "sublimation": [{"change": "Mo(hfac)3, crystal → Mo(hfac)3, gas", "static_energy_kJ_per_mol": {"rev-vdW-DF2": 125.3, "r²SCAN-D4": 127.2, "r²SCAN+rVV10": 157.7, "PBE0-D4": 110.7, "range": "47.0 kJ/mol, 36% of their mean size"}, "enthalpy_at_298_K_kJ_per_mol_guessed_as_2RT_less": {"rev-vdW-DF2": 120.3, "r²SCAN-D4": 122.2, "r²SCAN+rVV10": 152.8, "PBE0-D4": 105.8, "range": "47.0 kJ/mol, 38% of their mean size"}}], "parts_of_the_first_static_energy_kJ_per_mol": {"parting_the_rigid_molecules_in_rev-vdW-DF2": 130.4, "their_relaxing_in_the_gas_in_rev-vdW-DF2": -5.2, "the_D4_term_of_r²SCAN-D4": 79.4, "the_D4_term_of_PBE0-D4": 131.9}, "in_rev-vdW-DF2": {"mean_bonds_Å": {"measured": {"Mo–O": 2.055}, "relaxed_crystal": {"Mo–O": 2.034}, "gas": {"Mo–O": 2.03}}, "crystal": {"density_g_per_cm3": 2.153, "short_contacts_between_molecules_Å": {"F···H": 2.4, "F···C": 3.05, "F···F": 2.85, "Mo···F": 3.95}, "space_group": "P-3", "hall_symbol": "-P 3", "cell_Å_and_degrees": [18.282, 18.282, 11.462, 90.0, 90.0, 120.0], "fractional_sites": "Mo 0.0000 0.0000 0.2141; Mo 0.6667 0.3333 0.0182; Mo 0.6667 0.3333 0.5647; F 0.1585 0.8754 0.0641; F 0.2789 0.9953 0.0674; F 0.1796 0.9766 0.9428; F 0.2531 0.2143 0.4008; F 0.3031 0.1283 0.4273; F 0.1906 0.1085 0.5233; F 0.3944 0.1711 0.1831; F 0.4662 0.2683 0.3149; F 0.3725 0.2782 0.2059; F 0.5995 0.5322 0.8638; F 0.5344 0.4242 0.7450; F 0.4619 0.4495 0.8759; F 0.5036 0.4484 0.3933; F 0.6167 0.5732 0.3682; F 0.6011 0.4638 0.2677; F 0.8635 0.6167 0.6933; F 0.7732 0.5536 0.8362; F 0.7626 0.6464 0.7259; O 0.0799 0.9768 0.1183; O 0.1005 0.0708 0.3196; O 0.5631 0.2890 0.1218; O 0.6164 0.3906 0.9215; O 0.6205 0.3916 0.4617; O 0.7220 0.4412 0.6617; C 0.2035 0.0400 0.2397; C 0.1559 0.9947 0.1431; C 0.1737 0.0765 0.3197; C 0.1941 0.9609 0.0537; C 0.2307 0.1320 0.4187; C 0.4917 0.3550 0.0333; C 0.5014 0.3038 0.1146; C 0.5495 0.3950 0.9431; C 0.4330 0.2559 0.2058; C 0.5355 0.4501 0.8564; C 0.6823 0.5281 0.5524; C 0.6334 0.4675 0.4692; C 0.7238 0.5115 0.6417; C 0.5888 0.4891 0.3738; C 0.7805 0.5827 0.7255; H 0.2669 0.0499 0.2504; H 0.4367 0.3629 0.0392; H 0.6884 0.5903 0.5474"}, "gas": {"Mo(hfac)3": {"search": "The learned potential OrbMol-v2 relaxed 16 shaken starts, with any groups turned, and no other isomer tried. DFT relaxed the shape that it has in the crystal's start, and the potential's lowest. The first ended lower, by 0.3 kJ/mol.", "ligand_atoms_at_bonding_distance": "Mo has 6 O", "dipole_D_in_r²SCAN": 0.01, "structure_Å": "Mo 0.000 0.000 0.000; F 2.443 -2.512 -3.169; F 3.826 -3.410 -1.716; F 3.973 -1.270 -2.197; F 1.386 -2.645 3.661; F 1.966 -4.393 2.460; F -0.156 -3.870 2.687; F -3.355 2.649 2.012; F -2.184 3.164 3.799; F -2.926 1.114 3.524; F 3.499 1.914 2.533; F 2.400 3.739 3.078; F 3.069 3.434 1.006; F -1.353 3.694 -2.617; F -2.026 2.506 -4.339; F 0.119 2.668 -3.885; F -2.619 -3.099 -2.420; F -3.984 -1.606 -3.281; F -4.078 -2.075 -1.136; O 1.418 -0.894 -1.144; O 0.330 -1.462 1.369; O -1.342 0.882 1.241; O 1.407 1.202 0.834; O -0.333 1.374 -1.456; O -1.481 -1.102 -0.844; C 2.034 -2.739 0.261; C 0.076 2.424 2.414; C -2.110 0.316 -2.675; C 2.112 -1.949 -0.887; C 1.154 -2.451 1.307; C -1.140 1.803 2.120; C 1.262 2.090 1.758; C -1.189 1.334 -2.419; C -2.199 -0.827 -1.878; C 3.103 -2.295 -2.000; C 1.092 -3.356 2.539; C -2.411 2.192 2.878; C 2.568 2.808 2.102; C -1.117 2.561 -3.331; C -3.235 -1.909 -2.188; H 2.680 -3.609 0.344; H 0.100 3.193 3.181; H -2.780 0.416 -3.525"}}}, "run_times": ["r²SCAN single point on a molecule, to choose its spin, in VASP, 3 runs (43 atoms): 228 to 380 s each on 16 vCPUs (AMD EPYC, Intel Xeon).", "rev-vdW-DF2 relaxation of a crystal and its cell in VASP (258 atoms): 7,462 s on 32 vCPUs (AMD EPYC).", "single points on a crystal, up to r²SCAN+rVV10, in VASP (258 atoms): 5,409 s on 32 vCPUs (AMD EPYC).", "single points in VASP, with no result as it passed its time limit: 54,004 s on 32 vCPUs (AMD EPYC).", "single points on a crystal, up to PBE0, in VASP (258 atoms): 32,618 s on 60 vCPUs (Intel Xeon).", "rev-vdW-DF2 single point on a molecule in its crystal's shape, in VASP, 3 runs (43 atoms): 1,608 to 2,796 s each on 16 vCPUs (AMD EPYC, Intel Xeon).", "a search of a molecule's shapes, with the learned potential OrbMol-v2 (43 atoms): 32 s on 8 vCPUs (Intel Xeon).", "rev-vdW-DF2 relaxation of a molecule in VASP, 2 runs (43 atoms): 1,758 to 3,183 s each on 16 vCPUs (AMD EPYC, Intel Xeon).", "single points on a molecule, up to r²SCAN+rVV10, in VASP (43 atoms): 2,418 s on 16 vCPUs (AMD EPYC).", "single points on a molecule, up to PBE0, in VASP (43 atoms): 4,620 s on 16 vCPUs (AMD EPYC)."]}